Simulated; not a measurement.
{"step": "Al(CH3CH(CH2)CH3)2* + TiBr4* → Al(CH3CH(CH2)CH3)2Br* + TiBr3*", "abbreviations": {"CH3CH(CH2)CH3": "isobutyl, C4H9"}, "face": "γ-TiAl(110)", "about": "Part of a network of reactions for the thermal atomic layer deposition of TiAl on itself. The slab was cut from the crystal at rev-vdW-DF2's lattice (a = 2.808, c = 4.064 Å), and is 8.4 Å thick, with its lowest 57% of atoms held and Al outermost. Its indices are those of the usual four-atom cell, whose a is √2 times that one. In rev-vdW-DF2 it had the lowest surface energy, by only 1 to 3%, of 8 endings of 5 low-index faces that aren't polar, each in its smallest cell, at chemical potentials midway between those of the film's equilibria with its two neighbouring solids. In rev-vdW-DF2's tests of this slab with Cl, CO and an adatom, a finer k-mesh than the energies' moved an energy of adsorption by up to 0.02 eV (1.3%), a wider cell (where the site was the same) by 0.02 eV (1.4%), and more held layers by 0.09 eV (6.0%), where the percentages are of those energies' mean size. The film is taken to be this form of the crystal, though it may grow in another, or be amorphous. The clean slab has no moment in rev-vdW-DF2, but r²SCAN+rVV10 has a magnetic state that is 5 meV an atom lower, which isn't used.", "method": "Plane-wave PAW DFT in our DFT code. rev-vdW-DF2 made the structures and vibrations, from starts that learned potentials proposed, and r²SCAN+rVV10, optB88-vdW and RPBE are single points on those structures. optB88-vdW is close kin to rev-vdW-DF2, so their agreement shows little, and RPBE has no dispersion, so it binds large fragments too weakly. A star marks what is adsorbed. Each fragment is alone in its cell on a clean face, where a film that grows is crowded and rough. Energies are electronic, with no zero-point energy unless they say so. The slab is Al64Ti48, with its lowest 64 atoms held, in a cell of 1.83 nm² by 27.5 Å, with a dipole correction. Its k-mesh is 2×2 shifted for structures and 2×2 shifted for energies, which are extrapolated from a Gaussian smearing of 0.2 eV. Each energy had a search for lower electronic states. rev-vdW-DF2's also tested for a magnet, and the other methods have spin only where it found one. Wavenumbers are with the slab held still, so by the reduced mass the stretch of a bond to one of its atoms is too low, by up to about half where that atom is much the lighter. Reactants and products are each at their lowest found, and apart, from runs that aren't among those timed here. For a metal complex that any cycle doses, a whole silane, H2, O2, O3 and N2O, that is only among the forms in which it lands from the gas. Atoms count as bonded within 1.22 times the sum of their covalent radii plus 0.1 Å, and hollows of different stacking aren't told apart.", "search": "The learned potential PET-MAD began 18 scans and 40 guesses with the bonds half made, and refined the lowest, which it also tried at 24 other places. Another learned potential climbed from 32 copies of the lowest tops. DFT tried 4 of the lowest paths, and a lower one may exist. Moves between sites and conformers are taken to be faster than the step. One calculator jumped between all these structures, which is the likely cause of any warning on its trajectory's energy.", "known_errors": ["Against 15 barriers of small molecules on Ru, Rh, Ir and NiAl, derived from measurements (three are those of functionals that match molecular beams, one of them RPBE), the mean absolute error was 0.41 eV (46% of the mean size) in rev-vdW-DF2, 0.50 (55%) in r²SCAN+rVV10, 0.35 (39%) in optB88-vdW and 0.16 (18%) in RPBE. On average rev-vdW-DF2 put the 7 from the gas 0.56 eV (77%) too low, the 5 splittings on the surface 0.29 eV (31%) too low and the 3 recombinations 0.28 eV (22%) too high. In rev-vdW-DF2, 29 differences between them of over 0.2 eV (0.87 on average) were 58% off, and 86% had the right sign. So rev-vdW-DF2 missed our pass mark (0.2 eV and 25%, with differences under 50% off and 85% right in sign). RPBE met it. Trends between faces are barely tested. No measured case had a halogen, a precursor or a large ligand, or was on Mo or a silicide.", "In all 26 whole reactions that were checked against tabulated enthalpies (of metal halides, carbonyls and RuO₄), all four methods put the way from the gaseous precursor to the film too far uphill, by a mean 1.6 to 1.9 eV a molecule (47% to 57% of the mean size). Their spread doesn't show this error, and how it's shared among the steps is unknown.", "A random 162 steps were searched again on PET-MAD alone, about three times as hard and from another seed. In rev-vdW-DF2 its top was over 0.1 eV lower (about 14% of a typical barrier) in 24, and that much higher in 11. Only 10 of the lower ones were converged saddles that lead to the products, and those were at most 0.5 eV lower.", "As a test of the program alone, VASP made r²SCAN+rVV10 single points on the same structures for 1099 steps of smaller fragments without spin. Its barriers differed from our DFT code's by a mean 0.004 eV (0.6% of their mean size), and by at most 0.03."], "outcome": "The top is a saddle that was converged on DFT's forces, with a negative curvature along its mode. DFT relaxations from its two sides gave the structures before and after it. Those could stop at 0.05 eV/Å, so either may be a shelf and no true minimum.", "top_above_the_reactants_eV": {"rev-vdW-DF2": 0.25, "r²SCAN+rVV10": 0.29, "optB88-vdW": 0.21, "RPBE": 0.36, "range": "0.15 eV, 54% of their mean size (0.08 eV without RPBE)"}, "reaction_energy_eV": {"rev-vdW-DF2": 0.2, "r²SCAN+rVV10": 0.23, "optB88-vdW": 0.19, "RPBE": 0.11, "range": "0.12 eV, 66% of their mean size (0.04 eV without RPBE)", "signs": "agree"}, "rates": {"about": "By transition-state theory, at kT/h over the highest in free energy of the top and the two sides, with no tunnelling, diffusion or count of equivalent paths. Where two fragments meet, a constant is per site, and is to be multiplied by both coverages. The adsorbate's atoms vibrate harmonically on a rigid slab, with imaginary modes and those under 50 cm⁻¹ raised to that, which understates the entropy of what is loosely bound.", "°C": [200, 300, 400], "forward": {"rev-vdW-DF2_zero_point_change_to_the_top_eV": 0.0, "rev-vdW-DF2_prefactor_over_the_top_at_300_°C_per_s": "4.0e+12", "log10_rate_constant_per_s": {"rev-vdW-DF2": [9.9, 10.4, 10.7], "r²SCAN+rVV10": [9.5, 10.0, 10.4], "optB88-vdW": [10.3, 10.8, 11.0], "RPBE": [8.8, 9.5, 10.0], "range": [1.5, 1.3, 1.0], "range_without_RPBE": [0.8, 0.8, 0.6]}}, "backward": {"rev-vdW-DF2_zero_point_change_to_the_top_eV": -0.01, "rev-vdW-DF2_prefactor_over_the_top_at_300_°C_per_s": "2.2e+12", "log10_rate_constant_per_s": {"rev-vdW-DF2": [11.9, 12.0, 12.0], "r²SCAN+rVV10": [11.8, 11.9, 12.0], "optB88-vdW": [12.2, 12.2, 12.3], "RPBE": [9.9, 10.3, 10.6], "range": [2.3, 1.9, 1.7], "range_without_RPBE": [0.4, 0.3, 0.3]}}}, "in_rev-vdW-DF2": {"apart": {"Al(CH3CH(CH2)CH3)2*": "Al to 3 Al and 1 Ti; C to 1 Al", "TiBr4*": "Ti to 4 Al and 1 Ti; Br to 1 Al (×4)", "Al(CH3CH(CH2)CH3)2Br*": "Al to 3 Al and 1 Ti; Br to 1 Al; C to 1 Al", "TiBr3*": "Ti to 4 Al and 1 Ti; Br to 1 Al (×3)"}, "along_the_path": {"before": {"eV_against_the_top_on_the_structures_mesh": -0.45, "parting_Ti28–Br31_Å": 2.62, "forming_Al1–Br31_Å": 4.7, "bonded": "Al to 3 Al and 1 Ti; C to 1 Al; Ti to 4 Al and 1 Ti; Br to 1 Al (×4)"}, "top": {"eV_against_the_top_on_the_structures_mesh": 0.0, "parting_Ti28–Br31_Å": 4.22, "forming_Al1–Br31_Å": 3.26, "bonded": "Al to 3 Al and 1 Ti; C to 1 Al; Ti to 4 Al and 1 Ti; Br to 1 Al (×4)"}, "after": {"eV_against_the_top_on_the_structures_mesh": -0.06, "parting_Ti28–Br31_Å": 4.56, "forming_Al1–Br31_Å": 2.63, "bonded": "Al to 3 Al and 1 Ti; C to 1 Al; Ti to 4 Al and 1 Ti; Br to 1 Al (×4)"}}, "at_the_top": {"bonds_to_the_slab_Å": {"Al1–Al(s)": [2.57, 2.93, 2.96], "Al1–Ti(s)": [2.74], "C2–Al(s)": [2.24], "Ti28–Ti(s)": [2.68], "Ti28–Al(s)": [2.86, 2.9, 2.95, 3.03], "Br29–Al(s)": [2.58], "Br30–Al(s)": [2.6], "Br31–Al(s)": [2.45], "Br32–Al(s)": [2.62]}, "own_bonds_Å": {"Al1–C2": 2.25, "C2–C5": 1.54, "C5–C7": 1.53, "C5–C11": 1.53, "Al1–C15": 2.0, "C15–C18": 1.54, "C18–C20": 1.53, "C18–C24": 1.53, "Ti28–Br29": 2.56, "Ti28–Br30": 2.54, "Ti28–Br32": 2.51}, "bader_charge_e": -2.18, "bader_charges_e": {"Al1": 1.08, "C2": -0.84, "C5": 0.08, "C7": 0.02, "C11": 0.01, "C15": -0.66, "C18": 0.07, "C20": 0.02, "C24": 0.03, "Ti28": 1.11, "Br29": -0.69, "Br30": -0.69, "Br31": -0.76, "Br32": -0.67}, "work_function_eV": {"clean": 4.27, "with_it": 4.43}, "d_band_centre_of_the_bonded_atoms_when_clean_eV": 1.13, "moment_of_the_cell_μB": 0.22, "largest_move_of_a_slab_atom_Å": 0.3, "wavenumbers_cm-1": "32i 28 34 35 44 47 55 63 66 73 80 83 93 95 102 108 112 112 127 132 141 148 171 209 212 223 224 230 240 242 271 272 289 355 360 383 389 423 499 539 618 649 802 806 888 902 928 931 939 941 987 990 1045 1046 1135 1148 1156 1161 1172 1189 1278 1288 1296 1307 1343 1346 1349 1362 1368 1384 1426 1427 1434 1436 1444 1447 1450 1451 2688 2812 2877 2906 2917 2923 2924 2926 2942 2950 2974 2988 2989 2994 2994 2997 2999 3004", "structure_Å": "Al1 0.00 0.00 1.47; C2 2.00 0.49 2.37; H3 3.07 0.57 2.05; H4 1.95 -0.59 2.64; C5 1.89 1.37 3.63; H6 0.84 1.47 3.92; C7 2.64 0.70 4.79; H8 2.23 -0.29 5.02; H9 3.71 0.58 4.55; H10 2.57 1.31 5.71; C11 2.44 2.77 3.37; H12 2.33 3.41 4.26; H13 1.93 3.26 2.53; H14 3.52 2.72 3.13; C15 -0.92 -0.77 3.07; H16 -1.96 -0.38 3.00; H17 -0.51 -0.32 3.99; C18 -0.96 -2.30 3.21; H19 -1.20 -2.75 2.21; C20 0.39 -2.88 3.64; H21 0.68 -2.48 4.63; H22 1.20 -2.63 2.93; H23 0.34 -3.98 3.71; C24 -2.08 -2.76 4.14; H25 -2.12 -3.86 4.21; H26 -1.92 -2.35 5.15; H27 -3.06 -2.40 3.78; Ti28 -5.14 3.28 1.49; Br29 -7.46 3.11 2.56; Br30 -4.66 5.49 2.65; Br31 -1.05 2.92 2.49; Br32 -4.48 1.12 2.58; Ti(s) -0.46 0.10 -1.22; Al(s) 1.98 1.02 0.19; Al(s) -0.42 2.58 0.15; Al(s) -0.59 -2.48 -0.03; Ti(s) -5.08 3.28 -1.19; Al(s) -7.47 2.40 0.08; Al(s) -4.93 5.86 0.09; Al(s) -5.13 0.75 0.07; Al(s) -2.71 4.22 -0.05"}}, "notes": ["Whatever has over nine atoms other than H is in a wider cell than the rest. Each energy is taken against its own cell's clean slab."], "doubts": ["Some of these results are doubtful; see the notes after them."], "notes_on_the_results": {"doubts": ["TiBr3* has a moment, but r²SCAN+rVV10 would make the whole slab a magnet. So that method ran without spin, and its energy includes rev-vdW-DF2's change with spin, of -0.00 eV.", "TiBr3* has a moment in RPBE that differs from rev-vdW-DF2's by over 2 μB, so that energy may include the slab's own magnetism.", "The top has a moment, but r²SCAN+rVV10 would make the whole slab a magnet. So that method ran without spin, and its energy includes rev-vdW-DF2's change with spin, of -0.00 eV.", "The top has a moment in RPBE that differs from rev-vdW-DF2's by over 2 μB, so that energy may include the slab's own magnetism.", "The top had the program's warning on its electronic state: unconfirmed state.", "The minimum just before the top, with the reactants side by side, lies 0.20 eV below them apart, so the barrier from there is that much higher."]}, "run_times": ["a search for a fragment's poses with the learned potential PET-MAD (139 atoms): 1,847 s on 16 vCPUs (Intel Xeon).", "a search for a step's saddles with the learned potential PET-MAD (144 atoms): 3,512 s on 16 vCPUs (AMD EPYC).", "rev-vdW-DF2 search for a saddle and its ends in our DFT code, with the learned potential PET-MAD choosing the steps, 2 runs (144 atoms): 2,455 to 2,480 s each on 16 vCPUs (Intel Xeon).", "rev-vdW-DF2 relaxation of a slab in our DFT code (112 atoms): 58 s on 16 vCPUs (AMD EPYC).", "rev-vdW-DF2 single point on a slab in our DFT code, with a search for lower electronic states, 4 runs (112 to 144 atoms): 32 to 584 s each on 16 vCPUs (AMD EPYC).", "r²SCAN+rVV10 single point on a slab in our DFT code, with a search for lower electronic states, 2 runs (112 to 144 atoms): 96 to 147 s each on 16 vCPUs (AMD EPYC).", "optB88-vdW single point on a slab in our DFT code, with a search for lower electronic states, 2 runs (112 to 144 atoms): 53 to 740 s each on 16 vCPUs (AMD EPYC).", "RPBE single point on a slab in our DFT code, with a search for lower electronic states, 2 runs (112 to 144 atoms): 35 to 1,849 s each on 16 vCPUs (AMD EPYC, Intel Xeon).", "searches for saddles and their ends with a learned potential, and not DFT (144 atoms): 40 s on one shared H100.", "rev-vdW-DF2 force constants of an adsorbate by finite differences in our DFT code, 6 runs (144 atoms): 689 to 3,120 s each on 16 vCPUs (AMD EPYC, Intel Xeon)."]}